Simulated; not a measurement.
{"formula": "BaCoCl4", "space_group": "I4_1/amd", "property": "magnetic ground state among collinear orders", "method": {"name": "r²SCAN+U+rVV10 (U = 2.3 eV on Co)", "program": "dft", "known_error": "On oxides and halides with a U in our tests, it told rightly whether a magnet has a net moment or is an antiferromagnet in 158 of 184, missed measured ordered moments by 0.3 μB on average, and gave an order to 10 of 11 that really have none. Its competing phases and elements may have used any of our builds. Put on one zero, their energies agreed within 0.13 meV per atom in nine of ten, but about one magnetic run in fifty ended in another state."}, "notes": ["The moments are spins alone, and a site's is that within a sphere whose radius is about 0.4 of its atom's shortest bond.", "In our tests on five chlorides and bromides, the gap in r²SCAN with a U was up to 1.5 eV too narrow."], "caution": "Some of these results are doubtful; see the notes after them.", "structure": {"origin_choice": 2, "cell": {"a": 9.582, "c": 8.218}, "sites": [["Ba", "4a", 0, 0.75, 0.125], ["Co", "4b", 0, 0.25, 0.375], ["Cl", "16h", 0, 0.0675, 0.1987]], "relaxed_in": "r²SCAN+U+rVV10 (U = 2.3 eV on Co)", "starting_structure": "a calculated one from the Alexandria database"}, "values": {"magnetic_order": "antiferromagnetic", "kind_of_order_is_decided_in_this_method": true, "net_moment_μB_per_formula_unit": 0.0, "site_moments_μB": {"Co": [2.59, -2.59], "Cl": [0.04, -0.04]}, "list_of_orders": [{"order": "the ground state's order (spins opposed in all of the Co–Co pairs at 5.21 Å)", "energy_meV_per_magnetic_atom": -1.9}, {"order": "spins opposed in 1/4 of the Co–Co pairs at 5.21 Å", "energy_meV_per_magnetic_atom": -1.5}, {"order": "spins opposed in half of the Co–Co pairs at 5.21 Å", "energy_meV_per_magnetic_atom": -0.9}, {"order": "spins opposed in 3/4 of the Co–Co pairs at 5.21 Å", "energy_meV_per_magnetic_atom": -0.6}, {"order": "parallel spins", "energy_meV_per_magnetic_atom": 0}]}, "ground_state": {"method": "r²SCAN+U+rVV10", "program": "dft", "energy_above_hull_meV_per_atom": 65}, "notes_on_the_results": {"notes": ["By their coarse meshes of k-points, the list's energies can be several meV off.", "Spins are opposed in all of the Co–Co pairs at 5.21 Å. The spins form alternating (110) layers, 3.4 Å apart.", "This is the lowest state found from six collinear starts. The list's distances and energies, per Co, are from rougher runs with fewer k-points, on the structure relaxed from parallel spins. With the full k-points, and relaxed only where that promised a gain, this state lies 1.9 meV per Co below parallel spins. Relaxing this order promised next to no gain, so its structure is the one to which the parallel start relaxed. The list leaves out the state without moments, which lies at +3754.", "The electrons with a U may settle in several states, and this is the lowest that a search found in this cell."]}}